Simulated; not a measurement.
{"formula": "RhPt9Zn2", "space_group": "P4/mmm", "property": "magnetocrystalline anisotropy and orbital moments", "method": {"name": "r²SCAN with spin–orbit coupling, in the projected form, by second variation, summed by tetrahedra", "program": "dft", "known_error": "On 20 ferromagnetic metals in our tests, given their measured structures and orders, it had the measured easy direction for 16 and the anisotropy constant within a factor of two for 10, but another order can reverse its sign. r²SCAN has no unique form for spins that can tilt. On 60 random magnets with small cells, in the DFT code but with smearing, older PAW data and coarser k-meshes, the spin–orbit part in its multicollinear form, which we trust less, differed from the projected form's by a median of 21%, and had the other sign for 6. In the projected form, second variation came within 10% of self-consistent runs for 56 of the 58 of those that had both."}, "notes": ["With so heavy an element, second variation can be a third off a self-consistent result.", "The anisotropy is for 0 K, and includes the dipolar energy. We haven't tested the orbital moments against measurements.", "An element's sites are numbered as they come in the structure.", "The remaining notes are on the crystal's structure and ground state.", "The magnetic orders were compared without spin–orbit coupling, which is strong on Rh, and can change which is lowest.", "r²SCAN can give a metal moments that are too large, or that the real one lacks, and can choose the wrong order."], "caution": "The crystal's structure or ground state is in some doubt; see the notes after the results.", "values": {"anisotropy_constant_MJ_per_m3": -0.22, "anisotropy_energy_meV_per_magnetic_atom": -0.25, "easy_plane_at_right_angles_to": "c", "direction_is_clear_of_the_k_point_error": true, "orbital_moments_μB": {"spins along c": {"Rh": -0.002, "Pt1": 0.075, "Pt3": 0.01, "Pt4": 0.04}, "spins along a": {"Rh": 0.024, "Pt1": 0.06, "Pt3": 0.009, "Pt4": 0.044}}}, "structure": {"cell": {"a": 3.909, "c": 11.656}, "sites": [["Rh", "1a", 0, 0, 0], ["Pt", "1c", 0.5, 0.5, 0], ["Pt", "2e", 0, 0.5, 0.5], ["Pt", "2h", 0.5, 0.5, 0.3344], ["Pt", "4i", 0, 0.5, 0.168], ["Zn", "2g", 0, 0, 0.3352]], "relaxed_in": "r²SCAN", "starting_structure": "a calculated one from the Alexandria database"}, "ground_state": {"method": "r²SCAN", "program": "dft", "energy_above_hull_meV_per_atom": 0, "magnetic_order": "antiferromagnetic", "kind_of_order_is_decided_in_this_method": false}, "notes_on_the_results": {"notes": ["In the calculated order, spins are parallel out to 11.06 Å, and opposed in all of the Rh–Rh pairs at 11.66 Å and in none at 11.73 Å. The real crystal's pattern can be another.", "Spin–orbit coupling is added to the collinear state by second variation. In r²SCAN the spin moments within atomic spheres are Rh ±0.90, Pt1 ±0.22, Pt3 ±0.05, Pt4 ±0.20 μB.", "The spins lie in the plane at right angles to c. Along c they cost 0.250 meV per magnetic atom more, so K = −0.225 MJ/m³, to within about 0.088 from the k-points and how they are summed.", "In meV per magnetic atom, the energy along a less that along c is made of −0.41 from spin–orbit coupling in second variation with smearing, +0.17 from removing the smearing and −0.01 from the dipolar fields between the atoms (without a sample's shape). Half the change in each element's spin–orbit energy is Rh +0.54, Pt −0.26, Zn +0.00. That splits what two elements cause together equally between them, and would add up to the first part if second order were exact. Here the shares add up to +0.27, which is far from it, so they are at best a rough guide to which element causes the anisotropy.", "Orbital moments are means over a site's atoms, projected on orthogonalised (Löwdin) atomic orbitals, in second variation, and positive where parallel to the atom's spin.", "The dipolar part is summed over the spin density of the run without spin–orbit coupling. It leaves out each atom's field on itself, taking an atom to be all the points that lie nearest to it.", "In its projected form, r²SCAN sees the spin density only along the direction that is being tested, so a tilt of the spins away from that direction has no exchange field.", "By the DFT code's own check, second variation's spin–orbit part may be off even in sign, through terms of higher order in the coupling or too coarse a k-mesh.", "The finest k-mesh has 2,700 points. The directions' energies are summed on it by tetrahedra, which have no smearing but converge more slowly with the k-mesh. The density, the spin and orbital moments and the elements' shares have a Gaussian smearing of 0.1 eV. The PAW data and the cutoff, of 627 eV, are the defaults of the DFT code.", "The remaining notes are on the crystal's structure and ground state.", "The magnetic order is undecided, since the lowest states are too close to rank with confidence."]}, "run_times": {"this_property": ["r²SCAN single point (24 atoms, 100 k-points, spin-polarised): 1.8 min on 8 vCPUs (Intel Xeon).", "NumPy and SciPy, dipolar sum over the spin density: 29 s on 8 vCPUs (Intel Xeon).", "r²SCAN single point with force-theorem magnetic anisotropy, continued from the converged state, 3 runs (24 atoms, 100 k-points, spin-polarised): from 5.0 min to 34 min (2,700-point k-mesh for the non-self-consistent bands) on 8 vCPUs (Intel Xeon), summing to 55 min.", "Together these used 7.7 vCPU-hours."]}}